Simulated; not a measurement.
{"formula": "Ca5Al2P6", "space_group": "Pbam", "property": "large polarons", "method": {"name": "r²SCAN, by Fröhlich's model and Feynman's solution of it, from the band masses, the Born charges and the vibrations at Γ", "program": "dft", "known_error": "In our tests on six simple semiconductors and halides, the electrons' coupling lay within 20% of the value that follows from measurements in five (listed by Devreese, arXiv:cond-mat/0004497) and was half of it in CuCl (whose measured phonon we took from memory), and holes, edges of d or f bands and compounds of Pb, Bi or Po weren't tested."}, "notes": ["Masses are in electron masses, at the polar phonons' energy from each band edge, and α is the Fröhlich coupling. The model leaves out short-range forces, which can trap a carrier whatever its α.", "Here k is in the reciprocal vectors of the cell that is given."], "caution": "Some of these results are doubtful; see the notes after them.", "structure": {"cell": {"a": 11.111, "b": 12.765, "c": 4.026}, "sites": [["Ca", "2a", 0, 0, 0], ["Ca", "4g", 0.0891, 0.2536, 0], ["Ca", "4g", 0.1782, 0.5101, 0], ["Al", "4h", 0.1707, 0.7115, 0.5], ["P", "4g", 0.1592, 0.8134, 0], ["P", "4h", 0.0139, 0.4121, 0.5], ["P", "4h", 0.1594, 0.1008, 0.5]], "relaxed_in": "r²SCAN", "starting_structure": "a calculated one from the Alexandria database"}, "values": {"electron_frohlich_coupling": 0.735, "electron_polaron_binding_meV": 29, "electron_polaron_mass_m_e": 0.53, "hole_frohlich_coupling": 1.08, "hole_polaron_binding_meV": 42, "hole_polaron_mass_m_e": 0.88, "mean_longitudinal_polar_phonon_meV": 39}, "ground_state": {"method": "r²SCAN", "program": "dft", "energy_above_hull_meV_per_atom": 12, "magnetic_order": "none"}, "notes_on_the_results": {"notes": ["ε∞ is 8.41 and ε₀ is 15.6, and 1/ε∞ − 1/ε₀, as a mean over directions, is 0.0547. The longitudinal polar modes that screen most lie between 28 and 53 meV.", "Electrons, at a point near k = (0, 0.46, 0): the conductivity mass is 0.46, and α uses ⟨√m⟩² = 0.50, over 2 bands. Summed over the polar modes, α is 0.73, and with a mean phonon of 39 meV the length √(ħ/2mω) is 14.1 Å. The polaron is bound by 28.6 meV, and its mass is 0.53. With the band's anisotropy, the coupling is taken to add to the polaron's mass as α = 0.82 would in a round band. By direction and band, the masses run from about 0.25 to 1.1 or more, so one mass stands for them only roughly.", "Holes, at the zone-boundary point k = (0.5, 0.5, 0): the conductivity mass is 0.63, and α uses ⟨√m⟩² = 1.0, over 2 bands. Summed over the polar modes, α is 1.08, and with a mean phonon of 39 meV the length √(ħ/2mω) is 9.7 Å. The polaron is bound by 42.2 meV, and its mass is 0.88. With the band's anisotropy, the coupling is taken to add to the polaron's mass as α = 1.82 would in a round band. By direction and band, the masses run from about 0.22 to 10 or more, so one mass stands for them only roughly.", "With so narrow a calculated gap, ε∞ and a light band's mass can be far off, and the polarons' values with them.", "The remaining notes are on the crystal's structure and ground state.", "At its size, the gap in r²SCAN is typically 20 to 40% too narrow, by our tests, and can be under half the real one."]}, "run_times": {"this_property": ["r²SCAN DFPT Γ-point phonons, permittivity and Born charges with their ground state (26 atoms, 48 k-points, 144-point k-mesh for the density and further k-points of its own for the field's response): 5.3 min on 16 vCPUs (AMD EPYC).", "r²SCAN single point with band energies, 2 runs (26 atoms, 48 k-points): 15 s (bands at 56 k-points) and 16 s (bands at 99 k-points) on 16 vCPUs (AMD EPYC).", "r²SCAN single point with band energies (26 atoms, 48 k-points, bands at 1 k-point): 28 s on 4 vCPUs (Intel Xeon).", "Together these used 95 vCPU-minutes."]}}